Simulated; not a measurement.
{"formula": "Ni2HfAl", "space_group": "Fm-3m", "property": "barrier to an atom's migration", "of": {"atom": "Ni", "mechanism": "interstitial", "path": "the easiest that leads in all three directions"}, "method": {"name": "r²SCAN in a supercell, on paths from nudged elastic bands in the learned potential PET-MAD", "program": "The DFT code, with UPET 0.3.1 and ASE 3.30 for the paths", "known_error": "For self-interstitials in our tests, plain r²SCAN was within 0.06 eV of the measured barrier in four pure metals, and 0.8 eV above it in platinum."}, "notes": ["The barrier is the least energy, above the lowest form of one isolated interstitial, at which the hops that were found join into one network in three directions. The energy to make the interstitial, its binding to other defects, and zero-point motion are left out.", "The supercell has 64 atoms and repeats every 10.5 Å, with the crystal's lattice held. The interstitial is neutral, since the crystal is a metal.", "The potential's own figures and the hops' lengths come from structures that the learned potential PET-MAD relaxed and DFT didn't. The potential was trained on r²SCAN.", "The search follows a limited number of forms and hops, and can miss a lower path.", "Fixed settings of the search for hops, unless a run says otherwise: BFGS relaxes the defect's forms to 0.015 eV/Å or for 150 steps, whichever comes first. Each hop is first relaxed halfway along, in up to 5 of the roomiest ways past the atoms in between. Only hops that may bear on a barrier, and a few more, get a band, by one of those ways. Another way gets one only if its middle lies below that band's top, so a lower way can be missed. A band starts with 5 to 9 images between its ends, and has springs of 1 eV/Å² and the improved tangent. FIRE moves it to 0.3 eV/Å or for 25 steps, and then, with its top image climbing and looser limits for the others, to 0.04 eV/Å or for 80 steps. A band that passes a resting place is split there. A top image that hasn't settled is then moved on its own, by BFGS. A hop is given up if its ends relax to other places, if over 0.12 eV/Å is left on its top image, or if an atom jumps over 2.2 Å between images. In a larger cell BFGS relaxes each form and saddle to 0.01 eV/Å or for 110 steps, with a saddle kept from moving along its unstable mode, or along its band if none is found. It counts as lost there if its fastest atom's distance to one of its 4 nearest neighbours changes by over 0.3 Å. Any band still running 120 minutes into the search is stopped, and so is any relaxation at 180 minutes.", "Fixed settings of the denser bands in PET-MAD: up to 12 hops that still have no saddle, and may decide the easiest path or the barrier that was asked for, get such bands from two starts, and keep the lower. Those have 7 to 35 images between their ends, whatever number the run has set, and springs of 5 eV/Å². FIRE moves them whole for up to 250 steps, and only then do their top images climb, by BFGS. They are given up 220 minutes into the search, and in this potential the search's other two limits on time are 180 minutes longer than usual.", "Fixed settings of DFT's correction of a hop: it takes up to 10 quasi-Newton steps, which start from the potential's force constants and move no atom over 0.2 Å. They end once the next is predicted to change the energy by under 0.02 eV, or 0.06 after the last that is allowed, and that change is added. A saddle whose first forces reach 0.15 eV/Å (rms) is also tested by a step off it, if any step is left.", "The values leave out spin–orbit coupling.", "The remaining notes are on the crystal's structure and ground state.", "A real form can lie above another if it is made at high pressure or temperature. DFT can also misrank two forms, as r²SCAN puts rutile above anatase, and hcp Co above bcc."], "structure": {"cell": {"a": 6.042}, "sites": [["Ni", "8c", 0.25, 0.25, 0.25], ["Hf", "4a", 0, 0, 0], ["Al", "4b", 0.5, 0.5, 0.5]], "relaxed_in": "r²SCAN", "starting_structure": "a calculated one from the Materials Project"}, "values": {"barrier_in_all_three_directions_eV": 0.12, "hops_calculated_in_DFT": [{"between": "two like forms of the interstitial", "atoms_move_by_Å": [1.49, 1.01, 1.01], "saddle_above_the_lowest_form_eV": 0.03}, {"between": "two like forms of the interstitial", "atoms_move_by_Å": [1.81, 1.01, 1.01], "saddle_above_the_lowest_form_eV": 0.12}, {"between": "two like forms of the interstitial", "only_turns_in_place": true, "atoms_move_by_Å": [1.05, 1.01], "saddle_above_the_lowest_form_eV": 0.12}], "neighbours_of_the_atom_that_moves_farthest": {"at_the_limiting_saddle": "1 Al at 2.08 Å and 2 Ni at 2.15 Å", "nearest_other_atom_there": "Hf at 2.37 Å", "nearest_Al_there_had_they_not_moved": "1.53 Å"}, "by_the_learned_potential_alone": {"barrier_in_all_three_directions_without_size_correction_eV": 0.17, "energies_along_the_limiting_hop_without_size_correction_eV": [0.0, 0.07, 0.16, 0.18, 0.15, 0.06, 0.01], "limiting_hop_bows_by_Å": 0.2}}, "ground_state": {"method": "r²SCAN", "program": "dft", "energy_above_hull_meV_per_atom": 17, "magnetic_order": "none"}, "notes_on_the_results": {"notes": ["As the potential relaxes it in this supercell, without DFT, the interstitial is a pair of Ni atoms 2.08 Å apart, in place of one on a site of Ni.", "The barrier isn't corrected for the strain between the defect and its periodic copies, which is often worth 0.1 eV. The potential's correction, from a cell of 256 atoms (17.1 Å), wasn't applied, since it would cancel over half of the barrier: it is −0.07 eV. With the larger cell's energies, the potential's own barrier would go from 0.17 to 0.11 eV. No elastic band was run there, and its forms and saddles were only relaxed again, so one of them may have turned into another.", "On the potential's interstitial and saddle, r²SCAN found forces of 0.08 eV/Å (rms). Relaxing them in r²SCAN moved atoms by up to 0.08 Å. That took 1 step for the interstitial and 1 step for the saddle.", "Of 9 candidate hops, the potential has a finished band for each. With no correction for the cell's size, it has the limiting hop's top at 0.18 eV. The lowest hop that this calculation left to the potential is one in which the interstitial only turns in place, 2 atoms moving by 1.52 and 1.41 Å, with its top at 0.31 eV.", "The easiest path, which crosses the crystal in the ac plane, takes 0.01 eV with a size correction, by a calculation that rests partly on structures which only the potential relaxed.", "In the supercell the potential has 0.18 eV for the saddle that limits its own easiest path, and on the same structures, with no atom moved, a second potential, PET-OMat, has 0.22 eV.", "The remaining notes are on the crystal's structure and ground state.", "The crystal lies 17 meV per atom above another structure of this formula, one from Alexandria in space group P6_3/mmc."]}, "run_times": {"this_property": ["The learned potential PET-MAD, relaxations and nudged elastic bands for an interstitial's hops, then single points of the smaller cell in PET-OMat (65 atoms, at least 9 paths, minima and saddles relaxed again with 257 atoms): 8.7 min on 16 vCPUs (AMD EPYC).", "The learned potential PET-MAD, finite-difference Hessian to precondition DFT's steps, 4 runs (65 atoms): 45 to 62 s each on 4 vCPUs (AMD EPYC), summing to 3.6 min.", "r²SCAN single point, 8 runs (65 atoms, 4×4×4 k-mesh): 73 s to 4.4 min each on 16 vCPUs, summing to 18 min.", "Together these used 7.5 vCPU-hours."]}}